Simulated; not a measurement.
{"formula": "Na2Li2PbO4", "space_group": "C2/m", "property": "relaxed structure and formation energy", "method": {"name": "r²SCAN", "program": "dft", "known_error": "On oxides and halides in our tests, it missed measured formation enthalpies by 0.07 eV per atom and volumes by 1% on average. Its competing phases and elements may have used any of our builds. Put on one zero, their energies agreed within 0.13 meV per atom in nine of ten, but about one magnetic run in fifty ended in another state."}, "notes": ["A learned potential took the relaxation's first steps, and DFT finished it. No distortion of lower symmetry was looked for, except any that an order of spins or orbitals brings, so the crystal may be unstable against one.", "The values with spin–orbit coupling rest on a further run, with no atom moved. All the others leave it out. In our tests on four compounds of Pb, formation energies lay 0.12 eV per atom below measured enthalpies on average without the coupling, and 0.03 below with it.", "The hull is built from a list of measured and predicted phases of these elements, in the same method. Most of those were relaxed by a learned potential and then loosely by DFT, which in a few left the potential's cell as it was.", "Without spin–orbit coupling, which lowers free atoms of Tl, Pb, Bi and Po, the cohesive energy is too high.", "A label such as O1 counts that element's sites, in the structure's order.", "The formation energy is relative to bcc Na, bcc Li, fcc Pb and O₂ molecules.", "Our list of phases has no other structure of this formula, so none was compared.", "The gap in r²SCAN is typically 20 to 30% too narrow, by our tests."], "structure": {"cell": {"a": 11.058, "b": 3.29, "c": 7.89, "beta": 128.09}, "sites": [["Na", "4i", 0.1764, 0, 0.7848], ["Li", "4i", 0.3428, 0, 0.6179], ["Pb", "2a", 0, 0, 0], ["O", "4i", 0.2199, 0, 0.3109], ["O", "4i", 0.4348, 0, 0.1239]], "relaxed_in": "r²SCAN", "before_relaxation": {"source": "a calculated one from the Alexandria database", "space_group": "C2/m", "cell": {"a": 11.27, "b": 3.334, "c": 8.009, "beta": 128.02}, "sites": [["Na", "4i", 0.178, 0, 0.7862], ["Li", "4i", 0.3433, 0, 0.6188], ["Pb", "2a", 0, 0, 0], ["O", "4i", 0.2201, 0, 0.3106], ["O", "4i", 0.4354, 0, 0.1247]]}}, "values": {"formation_energy_eV_per_atom": -1.629, "energy_above_hull_meV_per_atom": 28, "cohesive_energy_eV_per_atom": 3.79, "band_gap_eV": 1.92, "gap_is_direct": false, "least_direct_gap_eV": 2.0, "density_g_per_cm3": 4.87, "volume_Å3_per_atom": 12.55, "magnetic_order": "none", "formation_energy_with_spin_orbit_eV_per_atom": -1.603, "band_gap_with_spin_orbit_eV": 1.93, "least_direct_gap_with_spin_orbit_eV": 2.02, "dimensions_of_bonding": 3, "is_polar": false, "nearest_neighbours_Å": {"Li–O": 1.91, "Pb–O": 2.14, "Na–O": 2.38}, "neighbours": {"Na": "5 O (2 at 2.38, 2 at 2.41 and 1 at 2.43 Å) [NaO₅ square pyramid]", "Li": "4 O (1 at 1.91 and 3 at 2.00 Å) [LiO₄, with angles of 98, 105, 111 and 139°]", "Pb": "6 O (2 at 2.14 and 4 at 2.25 Å) [PbO₆ octahedron, angles 86 to 94°]", "O1": "3 Li (1 at 1.91 and 2 at 2.00 Å), 1 Pb at 2.14 Å and 2 Na at 2.38 Å", "O2": "1 Li at 2.00 Å, 2 Pb at 2.25 Å and 3 Na (2 at 2.41 and 1 at 2.43 Å)"}, "shortest_distances_of_other_pairs_Å": {"Li–Li": 2.38, "Na–Li": 2.85, "Li–Pb": 2.89, "Na–Na": 3.17, "Na–Pb": 3.28, "Pb–Pb": 3.29}, "lowest_mixture_of_other_formulas": [{"formula": "Na2PbO3", "space_group": "C2/c", "share_of_atoms": 0.667, "formation_energy_eV_per_atom": -1.494, "structure_is_from": "the Materials Project"}, {"formula": "Li2O", "space_group": "Fm-3m", "share_of_atoms": 0.333, "formation_energy_eV_per_atom": -1.982, "structure_is_from": "the Materials Project"}], "energy_above_that_mixture_meV_per_atom": 28}, "notes_on_the_results": {"notes": ["Through its 5 O, Na shares edges with 4 Na, 1 Li and 3 Pb, and corners with 7 Li and 2 Pb. Through its 4 O, Li shares edges with 1 Na, 2 Li and 2 Pb, and corners with 7 Na, 2 Li (Li–O–Li 111°) and 1 Pb. Through its 6 O, Pb shares edges with 6 Na, 4 Li and 2 Pb, and corners with 4 Na and 2 Li.", "No moments survive from a start with parallel spins.", "The band gap is indirect, from the zone-boundary point k = (1, 0, 0) to Γ. The least direct gap lies at Γ. Here k is in the reciprocal axes of the conventional cell."]}, "run_times": {"relaxation_and_ground_state": ["The learned potential PET-MAD, first guess at the structure, which DFT may not use (9 atoms): 16 s on 4 vCPUs (Intel Xeon).", "r²SCAN single point, 3 runs (9 atoms): from 6 s (60 k-points) to 14 s (375 k-points) on 4 vCPUs (Intel Xeon), summing to 33 s.", "r²SCAN relaxation (9 atoms, 81 k-points, 6 steps): 12 s on 4 vCPUs (Intel Xeon).", "r²SCAN single point with band energies, 2 runs (9 atoms, 81 k-points): 6 s (bands at 10 k-points) and 18 s (bands at 169 k-points) on 4 vCPUs (Intel Xeon).", "r²SCAN+SOC single point with band energies (9 atoms, 60 k-points, bands at 11 k-points): 12 s on 4 vCPUs (Intel Xeon).", "Together these used 6.5 vCPU-minutes."]}}